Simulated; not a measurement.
{"formula": "MgFeP4O12", "space_group": "C2/c", "property": "relaxed structure and formation energy", "method": {"name": "r²SCAN+U (U = 2.5 eV on Fe)", "program": "dft", "known_error": "On oxides and halides with a U in our tests, it missed measured formation enthalpies by 0.03 eV per atom and volumes by 1% on average. Its competing phases and elements may have used any of our builds. Put on one zero, their energies agreed within 0.13 meV per atom in nine of ten, but about one magnetic run in fifty ended in another state."}, "notes": ["A learned potential took the relaxation's first steps, and DFT finished it. No distortion of lower symmetry was looked for, except any that an order of spins or orbitals brings, so the crystal may be unstable against one.", "The hull is built from a list of measured and predicted phases of these elements, in the same method. Most of those were relaxed by a learned potential and then loosely by DFT, which in a few left the potential's cell as it was.", "The energies of the metals with a U, and of O₂, F₂ and Cl₂, each have a shift that is fitted to measured formation enthalpies.", "A label such as P1 counts that element's sites, in the structure's order.", "The formation energy is relative to hcp Mg, Fe's fitted energy, black P (measured enthalpies usually start from red P or else from white P, which lies higher) and O₂'s fitted energy.", "Our list of phases has no other structure of this formula, so none was compared.", "The relaxed crystal is itself among the listed phases, one from the Materials Project.", "In our tests on oxides, the gap in r²SCAN with a U missed measured ones by 0.5 eV on average, and was about as often too wide as too narrow.", "r²SCAN+U can choose the wrong magnetic order, or give one to a crystal that really has none."], "caution": "Some of these results are doubtful; see the notes after them.", "structure": {"cell": {"a": 11.86, "b": 8.301, "c": 10.035, "beta": 119.12}, "sites": [["Mg", "4e", 0, 0.5497, 0.25], ["Fe", "4c", 0.25, 0.25, 0], ["P", "8f", 0.01, 0.2392, 0.4784], ["P", "8f", 0.1965, 0.009, 0.6957], ["O", "8f", 0.0316, 0.379, 0.4044], ["O", "8f", 0.0436, 0.2638, 0.9143], ["O", "8f", 0.0787, 0.1113, 0.1501], ["O", "8f", 0.1428, 0.1426, 0.5647], ["O", "8f", 0.198, 0.4241, 0.8185], ["O", "8f", 0.2284, 0.0788, 0.8452]], "relaxed_in": "r²SCAN+U (U = 2.5 eV on Fe)", "before_relaxation": {"source": "a calculated one from the Materials Project", "space_group": "C2/c", "cell": {"a": 11.801, "b": 8.274, "c": 9.97, "beta": 119}, "sites": [["Mg", "4e", 0, 0.5519, 0.25], ["Fe", "4c", 0.25, 0.25, 0], ["P", "8f", 0.0104, 0.239, 0.4781], ["P", "8f", 0.1965, 0.0087, 0.6966], ["O", "8f", 0.0323, 0.379, 0.4043], ["O", "8f", 0.0439, 0.2631, 0.9146], ["O", "8f", 0.0781, 0.1108, 0.1505], ["O", "8f", 0.1433, 0.1422, 0.5652], ["O", "8f", 0.1977, 0.4231, 0.8172], ["O", "8f", 0.2282, 0.0793, 0.8463]]}}, "values": {"formation_energy_eV_per_atom": -2.495, "energy_above_hull_meV_per_atom": 0, "band_gap_eV": 3.79, "gap_is_direct": true, "least_direct_gap_eV": 3.79, "density_g_per_cm3": 3.05, "volume_Å3_per_atom": 11.99, "magnetic_order": "antiferromagnetic", "kind_of_order_is_decided_in_this_method": true, "net_moment_μB_per_formula_unit": 0.0, "dimensions_of_bonding": 3, "is_polar": false, "nearest_neighbours_Å": {"P–O": 1.47, "Mg–O": 2.0, "Fe–O": 2.03}, "neighbours": {"Mg": "6 O (2 at 2.00, 2 at 2.11 and 2 at 2.13 Å) [MgO₆ octahedron, angles 82 to 95°]", "Fe": "6 O (2 at 2.03 and 4 at 2.17 Å) [FeO₆ octahedron, angles 80 to 100°]", "P1 and P2": "4 O at 1.47 to 1.60 Å", "O1": "1 P at 1.47 Å and 1 Mg at 2.00 Å", "O2 and O5": "1 P at 1.50 to 1.51 Å, 1 Mg at 2.11 to 2.13 Å and 1 Fe at 2.17 Å", "O3 and O4": "2 P at 1.59 to 1.60 Å (133 to 142° apart)", "O6": "1 P at 1.47 Å and 1 Fe at 2.03 Å (P–O–Fe 158°)"}, "shortest_distances_of_other_pairs_Å": {"Mg–Fe": 3.26}, "lowest_mixture_of_other_formulas": [{"formula": "FeP2O6", "space_group": "C2/c", "share_of_atoms": 0.5, "formation_energy_eV_per_atom": -2.291, "structure_is_from": "the Materials Project"}, {"formula": "MgP2O6", "space_group": "C2/c", "share_of_atoms": 0.5, "formation_energy_eV_per_atom": -2.693}], "energy_above_that_mixture_meV_per_atom": -3}, "notes_on_the_results": {"notes": ["Through its 6 O, Mg shares edges with 2 Fe, and corners with 6 P. Through its 6 O, Fe shares edges with 2 Mg, and corners with 6 P. Through its 4 O, P1 shares corners with 2 Mg, 1 Fe and 2 P (P–O–P 133 to 142°). Through its 4 O, P2 shares corners with 1 Mg, 2 Fe and 2 P (P–O–P 133 to 142°).", "Occupations of the d shells' natural orbitals, out of 1 for each spin, with U = 2.5 eV on Fe: Fe, majority 1.00 × 3, 0.99 × 2 and minority 0.99, 0.10, 0.07, 0.03 × 2.", "The electrons with a U may settle in several states, and this is the lowest that a search found in this cell.", "The band gap is direct, at the zone-boundary point k = (0.5, 0.5, −0.5). The conduction bands are as low at the zone-boundary point k = (0.5, 0.5, 0), to within 0.01 eV. Here k is in the reciprocal axes of the conventional cell."]}, "run_times": {"relaxation_and_ground_state": ["The learned potential PET-OMat, first guess at the structure, which DFT may not use (36 atoms): 13 s on 4 vCPUs (AMD EPYC).", "r²SCAN+U single point, 15 runs (spin-polarised): from 12 s (36 atoms, 16 k-points, light settings) to 60 s (36 atoms, 100 k-points) on 16 vCPUs (AMD EPYC), summing to 5.9 min.", "r²SCAN+U single point (36 atoms, 30 k-points, light settings): 18 s on 4 vCPUs (AMD EPYC).", "r²SCAN+U search for the lowest filling of the orbitals (36 atoms, 9 k-points, spin-polarised, light settings): 87 s on 4 vCPUs (AMD EPYC).", "r²SCAN+U search for the lowest filling of the orbitals (36 atoms, 9 k-points, spin-polarised, light settings): 17 s on 16 vCPUs (AMD EPYC).", "r²SCAN+U relaxation (36 atoms, 30 k-points, spin-polarised, 7 steps): 43 s on 16 vCPUs (AMD EPYC).", "r²SCAN+U single point with band energies, 2 runs (36 atoms, 100 k-points, spin-polarised): 46 s (bands at 34 k-points) and 1.9 min (bands at 72 k-points) on 16 vCPUs (AMD EPYC).", "Together these used 2.7 vCPU-hours."]}}